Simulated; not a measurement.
{"formula": "PbMnIrO6", "space_group": "P-31c", "property": "Bader charges", "method": {"name": "r²SCAN+U (U = 1.7 eV on Mn), with Bader's analysis of the density", "program": "our DFT code", "known_error": "In our tests on over 100 crystals, our DFT code's and VASP's mean charges of an element differed by 0.01 e in the median, and by about 0.3 e at most, in perchlorates, where our DFT code's match a calculation with all the electrons."}, "notes": ["A Bader charge is not an oxidation state: in a salt it's usually smaller, and in an alloy it also counts how the atoms share the space.", "Our own script averages the atoms' charges, and gives any maximum of the density on a bond between two like atoms of a non-metal or metalloid to those atoms.", "The values leave out spin–orbit coupling.", "The remaining notes are on the crystal's structure and ground state.", "With spin–orbit coupling a gap in r²SCAN+U is usually too narrow, so it needn't be nearer the real one than the gap without.", "The magnetic orders were compared without spin–orbit coupling, which is strong on Ir, and can change which is lowest.", "r²SCAN+U can choose the wrong magnetic order, or give one to a crystal that really has none."], "caution": "The crystal's structure or ground state is in some doubt; see the notes after the results.", "structure": {"cell": {"a": 5.102, "c": 10.427}, "sites": [["Pb", "2b", 0, 0, 0], ["Mn", "2c", "1/3", "2/3", 0.25], ["Ir", "2d", "2/3", "1/3", 0.25], ["O", "12i", 0.0047, 0.3801, 0.1492]], "relaxed_in": "r²SCAN+U (U = 1.7 eV on Mn)", "starting_structure": "a calculated one from the Alexandria database"}, "values": {"mean_charges_e": {"Pb": 1.62, "Mn": 2.0, "Ir": 2.22, "O": -0.97}, "mean_basin_volumes_Å3": {"Pb": 20.4, "Mn": 6.7, "Ir": 10.9, "O": 13.2}}, "ground_state": {"method": "r²SCAN+U", "program": "our DFT code", "energy_above_hull_meV_per_atom": 31, "magnetic_order": "antiferromagnetic"}, "notes_on_the_results": {"notes": ["The remaining notes are on the crystal's structure and ground state.", "The crystal has moments on Ir, which has no U, and in our tests on such compounds so narrow a gap in r²SCAN+U was typically a seventh of HSE06's."]}, "run_times": {"this_property": ["Our DFT code, r²SCAN+U single point with Bader charges (18 atoms, 256 k-points, spin-polarised): 72 s on 16 vCPUs (Intel Xeon)."]}}